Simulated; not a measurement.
{"formula": "BaAu4As2", "space_group": "C2/m", "property": "electric field gradients and quadrupole couplings", "method": {"name": "r²SCAN+rVV10", "program": "dft", "known_error": "These runs use's own PAW data, which differ from the ground state's."}, "notes": ["The gradients are for atoms at rest. Vzz is the tensor's principal value of largest size. A coupling is the size of eQVzz/h, for the isotope's tabulated quadrupole moment Q (Stone, IAEA, INDC(NDS)-0833, 2021). A site's number counts its element's sites in the structure's order.", "Spin–orbit coupling is left out, which can move the gradients at and beside Au. In our tests it moved some heavy elements' by next to nothing, and Bi's in Bi₂Se₃ by over half."], "caution": "Some of these results are doubtful; see the notes after them.", "structure": {"cell": {"a": 8.921, "b": 6.656, "c": 6.311, "beta": 116.57}, "sites": [["Ba", "2a", 0, 0, 0], ["Au", "4h", 0, 0.2084, 0.5], ["Au", "4i", 0.2918, 0, 0.7329], ["As", "4i", 0.4169, 0, 0.2061]], "relaxed_in": "r²SCAN+rVV10", "starting_structure": "a calculated one from the Alexandria database"}, "values": {"sites": {"Ba": {"Vzz_1e21_V_per_m2": -9.32, "asymmetry": 0.04, "isotope": "137Ba", "quadrupole_coupling_size_MHz": 53.2, "highest_NQR_line_MHz": 26.6}, "Au1": {"Vzz_1e21_V_per_m2": 29.8, "asymmetry": 0.71, "Vzz_axis": "at 80° to its shortest bond (to As)", "isotope": "197Au", "quadrupole_coupling_size_MHz": 395, "highest_NQR_line_MHz": 213}, "Au2": {"Vzz_1e21_V_per_m2": -27.5, "asymmetry": 0.17, "Vzz_axis": "at 14° to its shortest bond (to As)", "isotope": "197Au", "quadrupole_coupling_size_MHz": 364, "highest_NQR_line_MHz": 183}, "As": {"Vzz_1e21_V_per_m2": 17.7, "asymmetry": 0.23, "isotope": "75As", "quadrupole_coupling_size_MHz": 133, "highest_NQR_line_MHz": 67.2}}}, "ground_state": {"method": "r²SCAN+rVV10", "program": "dft", "energy_above_hull_meV_per_atom": 130, "magnetic_order": "none"}, "notes_on_the_results": {"notes": ["By Löwdin's projections in the DFT code, Au1's d orbitals hold 9.64 electrons, and dxy + dx²−y² − (dxz + dyz)/2 − dz² is −0.11, with z along the axis of Vzz; Au2's d orbitals hold 9.67 electrons, and dxy + dx²−y² − (dxz + dyz)/2 − dz² is +0.12, with z along the axis of Vzz. These counts move charge from anions to cations, so they compare only between sites with like neighbours, and to about 0.03 electron. A positive imbalance makes Vzz more positive, but uneven p orbitals, which aren't counted, often outweigh it.", "The gradient at Au1 and Au2 is less sure than the known error says. Those of linear gold(I) were 11 to 38% too small, and those of square-planar gold(III) up to 1.9 mm/s off, most of all where the measured one is near zero.", "At Ba and As, a coarser mesh of k-points may change the gradient by up to a quarter, or by 0.04 × 10²¹ V/m² where it is small."]}, "run_times": {"this_property": ["r²SCAN+rVV10 single point with electric field gradients (7 atoms, 2,457 k-points): 50 s on 16 vCPUs (Intel Xeon).", "r²SCAN+rVV10 single point with electric field gradients on a coarser k-mesh as a check (7 atoms, 1,152 k-points): 3.2 min on 4 vCPUs (Intel Xeon).", "r²SCAN+rVV10 single point (7 atoms, 540 k-points): 15 s on 16 vCPUs (AMD EPYC).", "Together these used 30 vCPU-minutes."]}}